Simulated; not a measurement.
{"material": "amorphous La₂O₃", "defect": "Sb in place of La", "method": "These results are calculated by density functional theory, in the hybrid HSE06 unless a key names another functional. The film is modelled by 6 periodic cells, with no surface, which were chosen from 9 for a low energy and a wide gap. First the learned potential PET-MAD-S 1.6 quenched them from the melt at about 400 K/ps, with springs to keep hot anions from pairing. r²SCAN then aged each by keeping whichever of over 100 local disturbances lowered it, and r²SCAN+rVV10 relaxed it to zero stress. Plain r²SCAN then relaxed its atoms once more. Each site is a random La atom of a cell. The film only relaxes about the defect, and isn't melted or annealed with it, so an impurity that was there during growth may be bonded otherwise. Our plane-wave PAW DFT code relaxed each charge at fixed volume and spin, first in r²SCAN (500 eV) from distorted starts and from the neighbouring charges' structures, and then in HSE06 (450 eV) from the best of those, at Γ. Spin–orbit coupling and zero-point motion are left out. Charged cells have Kumagai and Oba's correction, and vertical levels that of Gake et al., both in our own code, with the film's dielectric constants from perturbation theory in r²SCAN, at Γ in one to three of its cells.", "known_error": "In our tests, mostly on vacancies, H and main-group guests in oxides and nitrides, a site's thermodynamic level in HSE06 moved by 0.05 eV in VASP at the same structures (root mean square), by 0.2 in a cell four times as large, and by 0.2 with 60% more starts, which moved a mean of six sites by 0.1. Most hardly moved, and a few by 1 eV or more. Those starts moved HSE06's vertical levels by 0.4 eV, and formation energies in both HSE06 and r²SCAN by 0.2, apart from two sites in Si₃N₄. Where we compared them, HSE06's gaps of such cells lay from about 1.5 eV under measured ones (SiO₂ and AlN) to about 1 over (Nb₂O₅), so whether a level near an edge is in a real film's gap isn't settled.", "check_against_measurements": "In HSE06, eleven vertical levels in amorphous oxides were 0.9 eV from measured absorption, photoemission and detrapping energies (root mean square), which misses our bar of 0.6, though an absorption also has the attraction that these leave out. The error in a change was 1.2 eV, against 2.1 for predicting none. HSE06's thermodynamic levels in two silicate glasses failed against redox potentials in melts: under 80% of pairs were in order, and changes were worse than predicting none. A melt compensates each charge and these cells don't, and the errors follow the defect's charge, by about 1 eV for each unit.", "definitions": "A level is the Fermi level at which two relaxed charges are equal in energy, whatever barrier lies between them. A vertical level keeps the atoms of its first charge, and has no attraction between electron and hole. Each method's edges are its own highest filled and lowest empty levels of the same cell with nothing added. They can be tail states, and they and the film's own traps can lie on the miscoordinated atoms that a fast quench leaves. U is the level at which a charge gains an electron less that at which it loses one. It is given only at sites where every carrier is on or beside the defect, and the spin on the Sb changes in both steps with no bond between anions made or broken, so its mean needn't be the difference of the mean levels. A carrier counts as spread if under about half of it lies in a sphere of 15 atoms' volume. So small a cell can't hold a shallow, hydrogen-like state. A state with no unpaired electron is spin-restricted. Each method has its own state of each charge, which is the lowest that it found, except that one with a spread carrier has to be 0.7 eV lower to count, and one with a carrier trapped elsewhere 0.5 eV. Charges that weren't tried can be lower, as the film itself can trap further carriers. A bond is any contact within 0.45 Å of the covalent radii's sum that no third atom bridges at over 80°. Formation energies have the Fermi level at the method's own valence edge, and exchange atoms with rhombohedral Sb and double hcp La. They leave out what the glass itself gained, where undoing the defect shows a gain. If the Sb held all the change, its formal valence would be the charge plus 3. An atom's spin or share is that in its Voronoi cell.", "charges_tried": ["+2", "+1", "0", "−1"], "site": "2 of 6", "place_angstrom": [7.99, 1.18, 5.45], "bonds_of_the_La_that_was_there_in_r2scan": "O at 2.38, O at 2.39, O at 2.40, O at 2.41, O at 2.42, O at 2.64 Å", "the_host_cells_atoms_by_number_of_bonds_in_r2scan": {"La": {"5": 3, "6": 22, "7": 17}, "O": {"3": 2, "4": 45, "5": 16}}, "structure_before_relaxing_made_from_the_r2scan_host": {"lattice_angstrom": [[12.335, 0.01, 0.877], [-0.002, 11.913, -0.196], [0.878, -0.191, 12.396]], "positions_angstrom": {"La1": [11.72, 5.11, 2.46], "La2": [-0.55, 11.29, 6.89], "La3": [0.9, 1.71, 1.1], "La4": [11.91, 8.24, 10.0], "La5": [2.47, 1.95, 6.88], "La6": [9.35, 4.81, 5.57], "La7": [5.28, 7.83, 4.28], "La8": [2.35, 6.82, 10.93], "La9": [1.89, 8.21, 2.51], "La10": [5.73, 7.85, 12.79], "La11": [8.53, 6.84, 8.87], "La12": [2.26, 8.27, 6.53], "La13": [11.58, 1.24, 11.37], "La14": [8.39, 9.95, 6.96], "La15": [6.01, 4.24, 5.28], "La16": [12.45, 4.73, 8.74], "La17": [10.78, 10.87, 4.15], "La18": [6.68, 4.96, 1.93], "La19": [8.9, 7.6, 3.57], "La20": [12.09, 2.6, 5.4], "La21": [7.6, 1.67, 12.26], "La22": [9.28, 2.29, 2.24], "La23": [8.81, 10.61, 10.52], "La24": [4.78, 1.64, 3.23], "La25": [5.71, 0.94, 9.25], "La26": [4.99, 11.0, 5.89], "La27": [4.18, 5.23, 8.03], "La28": [11.47, 10.15, 0.89], "La29": [1.86, 11.37, 3.78], "La30": [7.36, 10.86, 2.18], "La31": [6.46, 4.61, 10.71], "La32": [4.02, 11.33, 0.02], "La33": [5.31, 8.68, 8.92], "La34": [8.42, 8.11, 0.33], "La35": [2.36, 10.85, 9.66], "La36": [3.16, 4.82, 1.18], "La37": [2.68, 2.66, 10.33], "La38": [10.42, 4.86, 11.69], "La39": [9.26, 2.66, 8.71], "La40": [11.43, 7.8, 6.16], "La41": [2.6, 4.99, 4.57], "O42": [13.7, 0.99, 9.83], "O43": [10.68, 9.62, 11.58], "O44": [9.04, 0.3, 3.48], "O45": [5.75, 0.48, 1.49], "O46": [4.12, 3.51, 6.28], "O47": [9.9, 0.02, 6.37], "O48": [3.83, 12.54, 10.68], "O49": [4.22, 10.81, 8.15], "O50": [10.41, 9.34, 8.23], "O51": [6.82, 8.51, 2.63], "O52": [7.16, 2.91, 3.63], "O53": [9.44, 6.22, 1.58], "O54": [1.07, 9.84, 7.94], "O55": [4.53, 5.93, 11.65], "O56": [6.68, -0.18, 10.95], "O57": [13.6, 3.72, 6.82], "O58": [6.92, 11.98, 7.09], "O59": [12.28, 0.83, 3.84], "O60": [8.77, 4.7, 9.81], "O61": [4.46, 9.42, 14.0], "O62": [2.85, 0.79, 2.04], "O63": [1.49, 7.08, 4.57], "O64": [8.97, 3.46, 13.06], "O65": [13.6, 8.9, 11.7], "O66": [9.36, 6.72, 6.78], "O67": [0.82, 0.82, 5.74], "O68": [2.44, 3.52, 12.39], "O69": [7.61, 9.08, 9.07], "O70": [3.99, 6.8, 2.36], "O71": [4.2, 6.32, 5.82], "O72": [7.81, 3.28, 6.62], "O73": [9.55, 9.46, 2.18], "O74": [2.21, 4.11, 8.59], "O75": [9.97, 7.04, 10.69], "O76": [10.15, 0.45, 9.63], "O77": [0.04, 12.14, -0.8], "O78": [4.74, 3.26, 9.47], "O79": [6.17, 6.3, 8.95], "O80": [8.75, 0.69, 0.34], "O81": [6.63, 6.41, 0.06], "O82": [4.5, 4.07, 3.35], "O83": [7.11, 6.02, 4.21], "O84": [11.06, 3.02, 0.91], "O85": [7.36, 2.37, 10.06], "O86": [0.24, 6.95, 7.19], "O87": [5.2, 3.7, 0.49], "O88": [6.73, 9.67, 0.01], "O89": [1.15, 6.62, 0.94], "O90": [3.41, 9.48, 4.81], "O91": [10.41, 3.51, 3.92], "O92": [3.61, 9.33, -1.38], "O93": [6.29, -0.03, 4.3], "O94": [11.18, 3.22, 10.17], "O95": [3.25, 7.37, 8.6], "O96": [12.62, 5.98, 11.01], "O97": [12.51, -1.95, 6.03], "O98": [9.59, 9.13, 5.15], "O99": [1.11, 3.88, 2.87], "O100": [6.24, 9.04, 6.2], "O101": [10.73, 3.74, 7.1], "O102": [12.7, 9.93, 2.89], "O103": [10.87, 6.38, 4.28], "O104": [3.54, 0.73, 5.07], "Sb105": [7.99, 1.18, 5.45]}}, "gap_in_hse06_ev": 4.82, "gap_in_r2scan_ev": 3.8, "levels": [{"charges": "+2/+1", "above_valence_edge_in_hse06_ev": 3.55, "below_conduction_edge_in_hse06_ev": 1.28, "above_valence_edge_in_r2scan_ev": 2.68}, {"charges": "+1/0", "above_valence_edge_in_hse06_ev": 1.19, "below_conduction_edge_in_hse06_ev": 3.64, "above_valence_edge_in_r2scan_ev": 0.56}, {"charges": "0/−1", "above_valence_edge_in_hse06_ev": 3.58, "below_conduction_edge_in_hse06_ev": 1.24, "above_valence_edge_in_r2scan_ev": 2.77}, {"charges": "+2/0", "above_valence_edge_in_hse06_ev": 2.37, "below_conduction_edge_in_hse06_ev": 2.46, "above_valence_edge_in_r2scan_ev": 1.62}], "vertical_levels": [{"from_charge": "+1", "to_charge": "+2", "above_valence_edge_in_hse06_ev": 1.22, "below_conduction_edge_in_hse06_ev": 3.6}, {"from_charge": "+1", "to_charge": "0", "above_valence_edge_in_hse06_ev": 3.63, "below_conduction_edge_in_hse06_ev": 1.19}, {"from_charge": "−1", "to_charge": "0", "above_valence_edge_in_hse06_ev": 1.54, "below_conduction_edge_in_hse06_ev": 3.29}], "u_by_charge_in_hse06_ev": {"+1": -2.36, "0": 2.4}, "gained_by_the_glass_itself_in_hse06_ev": 0.04, "gained_by_the_glass_itself_in_r2scan_ev": 0.04, "states_in_hse06": [{"charge": "+2", "unpaired_electrons": 0, "lowest_of_the_charges_tried_at_fermi_levels": "below 2.37 eV", "formation_energy_in_r2scan_ev": 2.03, "correction_included_in_hse06_ev": 0.13, "bonds_of_the_added_Sb": "O at 1.98, O at 1.98, O at 2.01, O at 2.01, O at 2.02, O at 2.03 Å", "other_minima": [{"uncorrected_energy_over_this_in_hse06_ev": 0.38, "unpaired_electrons": 0}], "unpaired_electrons_tried_in_either_method": [0], "starts": {"HSE06": 2, "r²SCAN": 12}, "largest_force_ev_per_angstrom": 0.009, "relaxed_positions_of_atoms_that_moved_over_0.15_angstrom": {"La1": [11.65, 5.19, 2.04], "La3": [0.96, 1.52, 1.22], "La5": [2.62, 1.91, 6.93], "La6": [9.76, 4.67, 5.39], "La7": [5.03, 7.96, 4.26], "La8": [2.27, 6.71, 10.68], "La9": [1.72, 8.06, 2.42], "La10": [5.51, 7.72, 12.65], "La11": [8.52, 6.81, 8.71], "La13": [11.64, 1.39, 11.44], "La14": [8.29, 9.72, 6.72], "La15": [6.35, 3.73, 5.39], "La18": [6.51, 5.18, 1.97], "La19": [9.09, 7.54, 3.44], "La20": [12.45, 2.6, 5.42], "La22": [9.24, 2.69, 2.34], "La23": [8.86, 10.59, 10.29], "La24": [4.32, 1.83, 3.17], "La25": [5.8, 0.89, 9.37], "La26": [5.1, 11.13, 5.87], "La29": [1.85, 11.22, 3.89], "La30": [7.55, 11.2, 2.13], "La32": [4.19, 11.2, 0.13], "La34": [8.23, 8.15, 0.26], "La36": [3.04, 4.76, 1.06], "La37": [2.87, 2.73, 10.41], "La38": [10.29, 4.91, 11.58], "La41": [2.91, 4.99, 4.59], "O42": [13.9, 1.21, 10.0], "O43": [10.53, 9.66, 11.59], "O44": [8.99, 0.84, 3.86], "O45": [5.71, 0.62, 1.72], "O46": [4.25, 3.59, 6.29], "O47": [9.64, -0.08, 6.38], "O48": [3.93, 12.49, 10.81], "O49": [4.29, 11.01, 8.1], "O51": [6.84, 7.39, 2.92], "O52": [6.32, 1.52, 4.8], "O53": [9.68, 6.46, 1.35], "O55": [4.41, 5.75, 11.45], "O56": [6.84, -0.21, 11.08], "O57": [13.85, 3.76, 6.95], "O58": [7.06, 12.13, 7.09], "O59": [12.36, 0.69, 4.01], "O60": [8.75, 4.7, 9.6], "O61": [4.41, 9.16, 14.09], "O62": [2.78, 0.44, 2.0], "O64": [8.78, 3.62, 13.1], "O66": [9.24, 6.62, 6.51], "O67": [0.87, 0.83, 5.9], "O68": [2.18, 3.38, 12.52], "O70": [3.81, 6.54, 2.45], "O71": [4.15, 6.53, 5.84], "O72": [8.37, 2.6, 6.29], "O73": [9.38, 9.61, 2.2], "O74": [2.32, 4.5, 8.98], "O75": [9.8, 7.13, 10.61], "O78": [4.85, 3.15, 9.34], "O80": [8.67, 0.84, 0.82], "O81": [6.51, 6.47, -0.1], "O82": [5.03, 4.07, 3.54], "O83": [8.02, 4.44, 3.76], "O84": [10.72, 3.34, 0.66], "O87": [5.02, 3.67, 0.44], "O88": [6.5, 9.66, 0.47], "O89": [1.18, 6.55, 0.77], "O90": [3.41, 9.61, 4.92], "O91": [11.06, 3.54, 3.66], "O93": [7.33, -0.98, 4.85], "O96": [12.44, 6.04, 10.94], "O98": [9.76, 9.02, 5.08], "O99": [2.1, 3.25, 3.04], "O100": [6.01, 9.0, 6.35], "O101": [10.99, 3.69, 7.08], "O102": [12.48, 9.77, 2.88], "O103": [11.01, 6.37, 4.11], "Sb105": [8.01, 0.78, 5.59]}}, {"charge": "+1", "unpaired_electrons": 1, "carriers": "on or beside the defect", "formation_energy_in_r2scan_ev": 4.71, "correction_included_in_hse06_ev": 0.02, "bonds_of_the_added_Sb": "O at 2.00, O at 2.01, O at 2.08, O at 2.15, O at 2.15 Å", "atoms_with_most_spin": [{"atom": "Sb105", "spin": 0.31}, {"atom": "O72", "spin": 0.23, "from_the_added_atom_angstrom": 2.1, "bonds": "Sb at 2.15, La at 2.50, La at 2.55, La at 2.66 Å"}, {"atom": "O44", "spin": 0.15, "from_the_added_atom_angstrom": 2.1, "bonds": "Sb at 2.08, La at 2.42, La at 2.52, La at 2.67 Å"}, {"atom": "O47", "spin": 0.14, "from_the_added_atom_angstrom": 2.2, "bonds": "Sb at 2.15, La at 2.55, La at 2.60, La at 2.67 Å"}], "other_minima": [{"uncorrected_energy_over_this_in_hse06_ev": 0.29, "unpaired_electrons": 1}], "unpaired_electrons_tried_in_either_method": [1], "starts": {"HSE06": 2, "r²SCAN": 21}, "largest_force_ev_per_angstrom": 0.009, "relaxed_positions_of_atoms_that_moved_over_0.15_angstrom": {"La1": [11.54, 5.15, 2.57], "La3": [0.74, 1.77, 1.16], "La5": [2.43, 2.0, 6.72], "La6": [9.25, 4.92, 5.75], "La9": [1.82, 8.17, 2.36], "La13": [11.4, 1.33, 11.65], "La15": [6.06, 3.81, 5.08], "La18": [6.94, 4.99, 1.85], "La19": [8.77, 7.66, 3.68], "La20": [11.92, 2.67, 5.4], "La21": [7.61, 1.66, 12.46], "La22": [9.28, 2.19, 2.58], "La24": [4.59, 1.67, 3.19], "La25": [5.81, 0.92, 9.37], "La29": [1.93, 11.18, 3.85], "La30": [7.41, 10.77, 2.04], "La33": [5.25, 8.61, 9.14], "O42": [13.91, 0.96, 9.61], "O44": [8.49, 0.08, 4.02], "O45": [5.68, 0.35, 1.66], "O46": [4.06, 3.65, 6.15], "O47": [9.83, 0.12, 6.51], "O49": [4.39, 10.67, 8.11], "O50": [10.4, 9.53, 8.38], "O51": [6.76, 8.29, 2.45], "O52": [7.03, 3.0, 3.09], "O53": [9.27, 6.21, 1.66], "O56": [6.73, -0.17, 11.09], "O58": [7.21, 11.97, 7.08], "O59": [11.41, 1.13, 3.54], "O62": [2.7, 0.73, 2.11], "O63": [1.42, 7.19, 4.46], "O64": [9.15, 3.37, 12.93], "O66": [9.26, 6.94, 6.84], "O67": [0.73, 0.84, 5.52], "O68": [2.56, 3.31, 12.34], "O71": [3.96, 6.53, 5.87], "O72": [7.82, 3.03, 6.67], "O76": [10.16, 0.5, 9.85], "O80": [8.71, 0.56, 0.75], "O81": [6.7, 6.4, -0.11], "O82": [4.23, 3.97, 3.3], "O83": [7.1, 5.83, 4.34], "O84": [11.04, 3.01, 1.16], "O85": [7.43, 2.34, 10.21], "O91": [10.2, 3.73, 4.05], "O92": [3.67, 9.29, -1.22], "O93": [6.15, 1.19, 5.13], "O99": [0.91, 3.85, 2.86], "O100": [6.52, 9.3, 5.49], "O102": [12.68, 10.09, 2.92], "O103": [10.71, 6.45, 4.35], "Sb105": [8.05, 1.09, 5.78]}}, {"charge": "0", "unpaired_electrons": 0, "carriers": "on or beside the defect", "lowest_of_the_charges_tried_at_fermi_levels": "above 2.37 eV and below 3.58 eV", "formation_energy_in_r2scan_ev": 5.27, "bonds_of_the_added_Sb": "O at 1.94, O at 1.94, O at 1.99, La at 3.29 Å", "other_minima": [{"uncorrected_energy_over_this_in_hse06_ev": 0.21, "unpaired_electrons": 0}], "unpaired_electrons_tried_in_either_method": [0, 2], "starts": {"HSE06": 2, "r²SCAN": 41}, "largest_force_ev_per_angstrom": 0.04, "relaxed_positions_of_atoms_that_moved_over_0.15_angstrom": {"La1": [12.03, 4.71, 2.35], "La2": [-0.38, 11.27, 6.77], "La3": [1.27, 1.14, 0.98], "La4": [11.59, 8.25, 9.94], "La5": [2.67, 2.01, 6.95], "La6": [9.5, 4.81, 5.34], "La7": [5.14, 7.87, 4.36], "La8": [2.09, 6.96, 10.84], "La9": [1.05, 8.11, 2.51], "La10": [4.87, 7.72, 13.05], "La11": [8.32, 6.37, 8.68], "La13": [11.75, 1.51, 11.21], "La14": [8.11, 9.13, 6.57], "La15": [6.24, 4.51, 5.39], "La17": [10.88, 10.98, 4.11], "La19": [9.34, 7.71, 3.03], "La20": [12.31, 2.55, 5.38], "La21": [7.78, 1.57, 12.2], "La23": [8.87, 10.93, 9.67], "La24": [4.97, 1.78, 3.42], "La25": [5.61, 0.65, 9.57], "La26": [5.17, 10.88, 6.03], "La28": [10.55, 10.47, 0.61], "La29": [2.2, 11.28, 3.87], "La30": [7.3, 10.83, 2.59], "La31": [6.19, 4.55, 10.84], "La32": [4.25, 11.19, 0.33], "La33": [5.33, 8.63, 9.1], "La34": [7.56, 8.23, -0.22], "La35": [2.25, 10.81, 9.86], "La36": [3.14, 4.61, 1.21], "La37": [2.86, 2.84, 10.46], "La39": [9.3, 2.84, 8.66], "O42": [14.03, 1.14, 9.97], "O43": [10.08, 9.67, 11.16], "O44": [9.48, -0.02, 2.68], "O45": [6.07, 0.6, 1.71], "O46": [4.35, 3.57, 6.28], "O47": [9.79, 0.43, 5.96], "O48": [3.8, 12.39, 11.16], "O49": [4.35, 10.87, 8.33], "O50": [10.35, 9.57, 7.94], "O51": [6.58, 9.66, 4.41], "O52": [7.7, 3.56, 3.82], "O53": [8.57, 6.47, 1.14], "O55": [3.91, 5.13, 11.24], "O56": [6.69, -0.58, 11.19], "O57": [13.75, 3.71, 6.83], "O58": [7.36, 11.48, 7.21], "O59": [12.65, 0.6, 3.84], "O60": [8.48, 4.42, 10.12], "O61": [3.51, 9.48, 14.29], "O62": [3.23, 0.72, 2.25], "O64": [8.85, 3.41, 13.17], "O65": [13.11, 9.02, 11.6], "O66": [9.27, 6.93, 6.62], "O67": [1.04, 0.82, 5.77], "O68": [2.31, 3.11, 12.7], "O69": [7.67, 8.79, 9.09], "O70": [3.66, 6.67, 2.59], "O72": [7.89, 4.43, 7.07], "O73": [8.63, 9.29, 1.5], "O75": [9.71, 6.88, 10.52], "O76": [10.61, 0.58, 9.3], "O77": [-0.12, 12.1, -0.87], "O78": [4.9, 2.91, 9.47], "O79": [6.03, 6.25, 9.13], "O80": [9.02, 0.9, -0.07], "O81": [5.78, 6.49, 0.09], "O82": [4.67, 4.07, 3.34], "O83": [6.99, 6.41, 4.0], "O84": [10.82, 3.42, 0.77], "O85": [7.8, 1.48, 9.82], "O86": [0.09, 7.04, 7.18], "O87": [5.09, 3.52, 0.44], "O88": [5.7, 9.4, 1.07], "O89": [1.23, 6.53, 0.81], "O90": [3.48, 9.59, 5.09], "O91": [10.72, 3.37, 3.8], "O92": [3.22, 9.19, -1.22], "O93": [6.85, 0.56, 4.73], "O94": [11.16, 3.45, 9.99], "O96": [12.49, 6.07, 10.93], "O97": [12.58, -2.02, 5.71], "O98": [9.61, 9.16, 4.84], "O99": [1.34, 3.92, 2.97], "O100": [5.79, 8.68, 6.79], "O101": [10.84, 3.81, 6.92], "O102": [11.36, 9.2, 2.54], "O103": [10.99, 6.37, 4.01], "O104": [3.86, 0.68, 5.2], "Sb105": [7.98, 1.05, 6.24]}}, {"charge": "−1", "unpaired_electrons": 1, "carriers": "on or beside the defect", "lowest_of_the_charges_tried_at_fermi_levels": "above 3.58 eV", "formation_energy_in_r2scan_ev": 8.04, "correction_included_in_hse06_ev": 0.11, "bonds_of_the_added_Sb": "O at 2.02, O at 2.09, O at 2.26, La at 3.45 Å", "atoms_with_most_spin": [{"atom": "Sb105", "spin": 0.51}, {"atom": "O47", "spin": 0.11, "from_the_added_atom_angstrom": 2.3, "bonds": "Sb at 2.26, La at 2.45, La at 2.51, La at 2.59 Å"}, {"atom": "O93", "spin": 0.11, "from_the_added_atom_angstrom": 2.1, "bonds": "Sb at 2.09, La at 2.41, La at 2.55, La at 2.58 Å"}], "other_minima": [{"uncorrected_energy_over_this_in_hse06_ev": 0.19, "unpaired_electrons": 1}], "unpaired_electrons_tried_in_either_method": [1], "starts": {"HSE06": 2, "r²SCAN": 41}, "largest_force_ev_per_angstrom": 0.047, "relaxed_positions_of_atoms_that_moved_over_0.15_angstrom": {"La1": [12.01, 4.69, 2.38], "La2": [-0.4, 11.3, 6.77], "La3": [1.23, 1.14, 1.0], "La4": [11.57, 8.25, 9.92], "La5": [2.66, 1.98, 6.95], "La6": [9.47, 4.79, 5.32], "La7": [5.11, 7.84, 4.35], "La8": [2.06, 6.93, 10.83], "La9": [1.01, 8.11, 2.5], "La10": [4.84, 7.7, 13.03], "La11": [8.3, 6.31, 8.66], "La13": [11.72, 1.49, 11.22], "La14": [8.07, 9.08, 6.55], "La15": [6.2, 4.44, 5.35], "La19": [9.3, 7.71, 3.04], "La20": [12.19, 2.43, 5.47], "La21": [7.76, 1.56, 12.17], "La23": [8.84, 10.89, 9.63], "La24": [4.91, 1.75, 3.39], "La25": [5.58, 0.66, 9.57], "La26": [5.2, 10.92, 5.97], "La28": [10.53, 10.46, 0.63], "La29": [2.18, 11.25, 3.88], "La30": [7.26, 10.85, 2.59], "La31": [6.18, 4.54, 10.84], "La32": [4.22, 11.16, 0.3], "La33": [5.31, 8.63, 9.07], "La34": [7.54, 8.22, -0.22], "La35": [2.23, 10.78, 9.85], "La36": [3.12, 4.6, 1.22], "La37": [2.83, 2.84, 10.45], "La39": [9.28, 2.74, 8.57], "O42": [13.99, 1.13, 9.99], "O43": [10.05, 9.66, 11.17], "O44": [9.46, -0.02, 2.7], "O45": [6.02, 0.58, 1.65], "O46": [4.29, 3.57, 6.27], "O47": [10.47, 0.65, 6.23], "O48": [3.79, 12.4, 11.13], "O49": [4.37, 10.91, 8.29], "O50": [10.36, 9.53, 7.95], "O51": [6.61, 9.61, 4.39], "O52": [7.66, 3.55, 3.72], "O53": [8.55, 6.47, 1.14], "O55": [3.9, 5.15, 11.24], "O56": [6.66, -0.62, 11.15], "O58": [7.53, 11.45, 7.07], "O59": [12.63, 0.57, 3.84], "O60": [8.45, 4.37, 10.06], "O61": [3.48, 9.43, 14.25], "O62": [3.18, 0.66, 2.21], "O64": [8.81, 3.42, 13.11], "O65": [13.09, 9.0, 11.61], "O66": [9.25, 6.89, 6.61], "O67": [1.09, 0.77, 5.79], "O68": [2.28, 3.1, 12.68], "O69": [7.65, 8.77, 9.04], "O70": [3.68, 6.66, 2.57], "O72": [7.84, 4.37, 7.02], "O73": [8.6, 9.29, 1.51], "O75": [9.68, 6.86, 10.5], "O76": [10.59, 0.53, 9.39], "O77": [-0.13, 12.08, -0.86], "O78": [4.87, 2.92, 9.46], "O79": [6.01, 6.24, 9.12], "O80": [9.0, 0.92, 0.0], "O81": [5.78, 6.48, 0.06], "O83": [6.99, 6.38, 4.01], "O84": [10.79, 3.42, 0.76], "O85": [7.78, 1.43, 9.8], "O86": [0.09, 7.03, 7.19], "O87": [5.05, 3.5, 0.43], "O88": [5.68, 9.38, 1.05], "O89": [1.2, 6.53, 0.81], "O90": [3.49, 9.58, 5.06], "O91": [10.69, 3.34, 3.81], "O92": [3.2, 9.21, -1.25], "O93": [6.56, 0.56, 4.67], "O94": [11.12, 3.41, 9.96], "O96": [12.45, 6.05, 10.92], "O97": [12.58, -2.06, 5.69], "O98": [9.63, 9.14, 4.87], "O99": [1.35, 3.91, 2.94], "O100": [5.75, 8.68, 6.77], "O101": [10.8, 3.88, 6.94], "O102": [11.34, 9.21, 2.54], "O103": [10.96, 6.35, 3.99], "O104": [3.8, 0.67, 5.19], "Sb105": [8.24, 0.83, 5.9]}}]}